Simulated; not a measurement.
{"title": "Ga(CH₃)₃(g) → Ga(CH₃)₂* + CH₃*, at an adatom and the nearest rest atom (bare Si and bare Si) on Si(111)-2×2 with adatoms", "sort": "dissociative adsorption", "process": "epitaxy on Si from the vapour, or its doping, pretreatment or contamination", "equation": "Ga(CH₃)₃(g) → Ga(CH₃)₂* + CH₃*", "surface": "Si(111)-2×2 with adatoms: one adatom over a second-layer atom (the T4 site) and one rest atom in each 2×2 unit, as a model of the clean face's larger reconstruction. It is clean. The site is an adatom and the nearest rest atom (Si and Si), which are bare. In the equation, * marks a group on the surface.", "molecules": ["trimethylgallium"], "series": [{"series": "dissociative adsorption, as the reaction changes (crystal: Si; face: (111)-2×2 with adatoms; cover of the other sites: none; at an adatom and the nearest rest atom (bare Si and bare Si))", "what_changes": "the reaction", "here": "Ga(CH₃)₃(g) → Ga(CH₃)₂* + CH₃*"}, {"series": "dissociative adsorption, as the crystal changes (reaction: Ga(CH₃)₃(g) → Ga(CH₃)₂* + CH₃*; face: (111)-2×2 with adatoms; cover of the other sites: none; site: an adatom and the nearest rest atom)", "what_changes": "the crystal", "here": "Si, at an adatom and the nearest rest atom (bare Si and bare Si)"}], "method": {"slab": "The slab has 8 atomic layers, and was built at the bulk's r²SCAN+rVV10 lattice constants. Its lowest two layers are held, as is the underside's ending of H. The top's reconstruction and cover were chosen, and weren't tested against others. For this record DFT relaxed all but the 36 held atoms of the slab's 111 (Si₉₉H₁₂), in a periodic cell of 13.31 by 13.31 Å at 60° (1.54 nm²) that is 30 Å high. Any DFT that went into making the slab beforehand, as for its lattice constants, was done in our DFT code, another plane-wave PAW code.", "dft": "Plane-wave PAW DFT in VASP 6.6.1, with a cutoff of 500 eV, a 2×2 mesh of k-points shifted from Γ by 0.5 and 0.5 of a step, Gaussian smearing of 0.02 eV and a dipole correction. Each gas is one molecule in a box, at the same cutoff. The PAW datasets are VASP's C_GW_new, Ga_d, H_GW and Si, whose projectors are applied in real space on slabs. Structures were converged on r²SCAN+rVV10's own forces, to 0.03 eV/Å unless a doubt says otherwise, by our optimiser, in which a learned potential only chooses the next point. Each energy is then a single point from a fresh start, with its total moment held at a whole number. Where a closed shell on a slab had orbitals that polarise easily, or a narrow gap, a start with opposed moments was tried too, and a triplet if that won, if the gap was narrow or, in r²SCAN+rVV10, if one atom had filled and empty levels close together. A molecule with a small gap was tried at other total moments. Other methods began from r²SCAN+rVV10's moments, and on a slab kept an open shell's total. The lowest state is given, and that search can miss a lower one. The values in HSE06-D3(BJ), rev-vdW-DF2 and RPBE are such single points on r²SCAN+rVV10's structures, and not those methods' own minima or saddles. RPBE has no dispersion term, so can put a state that dispersion binds, as it does a large adsorbed molecule, far too high. Short launches in RPBE start each run, seed its spins, and print the charges of r²SCAN+rVV10's orbitals, which they then hold still. Their energies and forces, of which VASP can warn, aren't used.", "search": "Paths were searched with the potential PET-MAD (PET-MAD-S 1.6, learned from r²SCAN without spin), with D3(BJ) added. From 4 choices of reacting atoms it relaxed 99 poses with the bonds half made, tried to climb from 13 of them to saddles, and drove the bonds from 10 other starts, and found 10 paths, repeats included. The choices were of these sorts: Ga(CH₃)₂ goes to the Si adatom and CH₃ to the Si rest atom; Ga(CH₃)₂ goes to the Si rest atom and CH₃ to the Si adatom. One of the lowest paths was then tried in DFT. Each saddle has a negative curvature in DFT, and was followed down on both sides. A lower path, or another reaction altogether, may exist. Any barrier between the gas and the path's start wasn't searched for in DFT.", "zero_point_terms": "They are harmonic, from the vibrations of 16 atoms at and around the reacting bonds, with all the others held. Each is for r²SCAN+rVV10's own states, and needn't suit a method whose value is between others. None is given for a value whose free molecule isn't wholly among those atoms. DFT's are from central differences of 0.03 Å, which soften the turning of an X–H, so that a free H₂'s or HF's reads up to about 200i cm⁻¹. "}, "known_errors": ["This sort of step missed our check against measurements. Against 3 measured activation energies of hydrides' and HCl's sticking on Si(001) and Ge(001), with zero-point terms added and the lowest of our mechanisms for each, r²SCAN+rVV10 was off by 0.33 eV on average (98% of their mean size), and too low in each. On the same structures the error was 0.26 eV (77%) in HSE06-D3(BJ), 0.21 eV (62%) in rev-vdW-DF2, 0.19 eV (57%) in RPBE. An apparent activation energy of sticking is only a rough measure of the saddle's energy from the gas. These checks, and any counts of repeated searches, are from calculations in our DFT code, another code. On our DFT code's structures for 81 cases, VASP's barriers and energies differed from that code's by a mean 0.016 eV in r²SCAN+rVV10 (1.4% of their mean size), by 0.009 eV or less in HSE06-D3(BJ) and RPBE (under 1%), and by 0.031 eV in rev-vdW-DF2 (3%). In the 38 quickest of 64 cases that were repeated whole, r²SCAN+rVV10's values differed by a median 0.013 eV (1%). But three of those searches ended with another path or site, and had values up to fourfold, or 1.5 eV, apart.", "In 94 random steps of this kind, a second search with two to four times the tries found a path more than 0.1 eV lower, or one with no barrier, in 6, where barriers averaged 1.0 eV. Six slower ones hadn't ended, and neither search can find a mechanism that wasn't among its routes.", "In our DFT code, a finer k-mesh moved barriers and reaction energies by under 0.01 eV on average (under 1%), and by 0.17 eV at most.", "Energies are electronic ones, extrapolated to no smearing, with no zero-point, thermal or entropy terms and no spin–orbit coupling. They hold for this slab and coverage, and the slab's size wasn't varied for this case."], "reacting_bonds": {"site_and_mechanism": "Ga(CH₃)₂ goes to the Si rest atom and CH₃ to the Si adatom", "bonds_to_form": ["Ga112–Si3", "C113–Si110"], "bonds_to_break": ["Ga112–C113"]}, "outcome": "One saddle was found on the path.", "values": [{"quantity": "barrier", "definition": "The energy of the saddle less that of the path's start.", "eV": {"r²SCAN+rVV10": 0.18, "HSE06-D3(BJ)": 0.16, "rev-vdW-DF2": 0.19, "RPBE": 0.19}, "agreement": "The slab's 3 methods with dispersion span 0.03 eV, or 17% of r²SCAN+rVV10's value.", "zero_point_term_to_add_eV": {"r²SCAN+rVV10": -0.02}}, {"quantity": "saddle's energy from the gas", "definition": "The energy of the saddle less that of the reactants apart. It's negative where the saddle lies below the gas's level.", "eV": {"r²SCAN+rVV10": -0.89, "HSE06-D3(BJ)": -0.96, "rev-vdW-DF2": -0.79, "RPBE": 0.08}, "agreement": "The slab's 3 methods with dispersion agree on the sign, and span 0.17 eV, or 19% of r²SCAN+rVV10's value. RPBE, without dispersion, has the opposite sign to r²SCAN+rVV10."}, {"quantity": "reverse barrier", "definition": "The energy of the saddle less that of the path's end.", "eV": {"r²SCAN+rVV10": 1.69, "HSE06-D3(BJ)": 1.83, "rev-vdW-DF2": 1.54, "RPBE": 1.72}, "agreement": "The slab's 3 methods with dispersion span 0.29 eV, or 17% of r²SCAN+rVV10's value.", "zero_point_term_to_add_eV": {"r²SCAN+rVV10": -0.06}}, {"quantity": "adsorption energy", "definition": "The energy of the path's start less that of the reactants apart. It's negative where the gas binds, before it reacts. Only places near the reacting sites were searched.", "eV": {"r²SCAN+rVV10": -1.06, "HSE06-D3(BJ)": -1.12, "rev-vdW-DF2": -0.99, "RPBE": -0.11}, "agreement": "The slab's 3 methods with dispersion agree on the sign, and span 0.13 eV, or 12% of r²SCAN+rVV10's value. RPBE, without dispersion, has the same sign as r²SCAN+rVV10."}, {"quantity": "reaction energy", "definition": "The energy of the path's end less that of the reactants apart. It's negative where the step releases energy. The product is the minimum in which this path ends, and may not be the lowest.", "eV": {"r²SCAN+rVV10": -2.57, "HSE06-D3(BJ)": -2.79, "rev-vdW-DF2": -2.33, "RPBE": -1.63}, "agreement": "The slab's 3 methods with dispersion agree on the sign, and span 0.46 eV, or 18% of r²SCAN+rVV10's value. RPBE, without dispersion, has the same sign as r²SCAN+rVV10."}], "rate_constants": {"about": "log₁₀ of rates in s⁻¹ over one saddle at one site, by harmonic transition-state theory. Each takes its method's energies, and r²SCAN+rVV10's quantum vibrations of the atoms that the zero-point terms cover, with those under 50 cm⁻¹ raised to that. The spread is that of the methods with dispersion. It isn't the whole error, since tunnelling, other paths, anharmonic motion and the other atoms' entropy are left out. None is given where a barrier is too low for the theory, or from a molecule that the method binds by under 3kT. They haven't been checked against measurements, and aren't rates of growth or etching.", "tables": [{"of": "From the path's start over the saddle. The molecule can desorb instead, so this doesn't rank gases by how readily they react.", "rates": [{"celsius": 400, "log10_per_second": {"r²SCAN+rVV10": 11.5, "HSE06-D3(BJ)": 11.6, "rev-vdW-DF2": 11.4, "RPBE": null}, "spread_in_decades": 0.2}, {"celsius": 600, "log10_per_second": {"r²SCAN+rVV10": 11.8, "HSE06-D3(BJ)": 11.9, "rev-vdW-DF2": 11.7, "RPBE": null}, "spread_in_decades": 0.2}, {"celsius": 800, "log10_per_second": {"r²SCAN+rVV10": 12.0, "HSE06-D3(BJ)": 12.1, "rev-vdW-DF2": 11.9, "RPBE": null}, "spread_in_decades": 0.2}, {"celsius": 1000, "log10_per_second": {"r²SCAN+rVV10": 12.1, "HSE06-D3(BJ)": 12.2, "rev-vdW-DF2": 12.1, "RPBE": null}, "spread_in_decades": 0.1}]}, {"of": "Backwards from the path's end over the saddle.", "rates": [{"celsius": 400, "log10_per_second": {"r²SCAN+rVV10": 0.8, "HSE06-D3(BJ)": -0.3, "rev-vdW-DF2": 1.9, "RPBE": 0.6}, "spread_in_decades": 2.2}, {"celsius": 600, "log10_per_second": {"r²SCAN+rVV10": 3.7, "HSE06-D3(BJ)": 2.8, "rev-vdW-DF2": 4.5, "RPBE": 3.5}, "spread_in_decades": 1.7}, {"celsius": 800, "log10_per_second": {"r²SCAN+rVV10": 5.5, "HSE06-D3(BJ)": 4.8, "rev-vdW-DF2": 6.1, "RPBE": 5.3}, "spread_in_decades": 1.3}, {"celsius": 1000, "log10_per_second": {"r²SCAN+rVV10": 6.7, "HSE06-D3(BJ)": 6.1, "rev-vdW-DF2": 7.3, "RPBE": 6.6}, "spread_in_decades": 1.2}]}]}, "notes": ["HSE06-D3(BJ)'s exact exchange is on VASP's coarser grid (PRECFOCK = Fast). "], "states": {"about": "All of these are r²SCAN+rVV10's, unless a key names another method. An atom's number is its place in the cell, and a bonded neighbour is any atom within about 1.3 times the sum of the covalent radii, which at a saddle can be a mere contact. Energies count from the surface before the step, with any arriving gas far away. An imaginary wavenumber is from DFT's curvature along a direction that the optimiser's model gave, so its size is roughly a lower limit. Stiff vibrations are the harmonic ones above 1300 cm⁻¹, of the atoms around the reacting bonds alone. A slab's gap and edges are those of the whole thin slab at its k-points, surface states and underside included, so they aren't the material's own. Those points omit Γ, so they can overstate even the slab's gap, and serve only to compare states. Where a molecule has no bound empty level, its LUMO is a state of its box. The dipole is the whole cell's, and is positive where its positive end is on top. Bader's charges are left out where their basins were doubtful, and on a slab with covalent bonds between like atoms, where their signs can mislead. Hirshfeld's are on another scale, and are usually several times smaller. ", "in_order": [{"state": "the surface before the step", "is": "a minimum", "bonded_neighbours_Å": {"Si3": "Si15 2.35, Si17 2.35, Si14 2.35", "Si110": "Si16 2.40, Si2 2.47, Si4 2.47, Si6 2.47"}, "hirshfeld_charges_e": {"Si3": -0.12, "Si110": 0.06}, "gap_eV": {"r²SCAN+rVV10": 0.79, "HSE06-D3(BJ)": 1.11}, "band_edges_from_the_vacuum_eV": {"r²SCAN+rVV10": {"highest_filled": -5.13, "lowest_empty": -4.34}, "HSE06-D3(BJ)": {"highest_filled": -5.27, "lowest_empty": -4.15}}, "dipole_e_Å": -0.23}, {"state": "the arriving gas", "is": "a molecule of GaC₃H₉", "lengths_Å": {"Ga112–C113": 1.96}, "stiff_vibrations_per_cm": [1442, 1445, 3014, 3087, 3117], "bonded_neighbours_Å": {"Ga112": "C121 1.96, C117 1.96, C113 1.96", "C113": "H116 1.09, H115 1.09, H114 1.10, Ga112 1.96"}, "hirshfeld_charges_e": {"Ga112": 0.48, "C113": -0.25}, "homo_lumo_gap_eV": {"r²SCAN+rVV10": 5.42, "HSE06-D3(BJ)": 6.16}}, {"state": "the path's start", "is": "a minimum", "energy_eV": -1.06, "lengths_Å": {"Ga112–Si3": 2.55, "C113–Si110": 3.38, "Ga112–C113": 2.0}, "stiff_vibrations_per_cm": [1432, 1442, 3004, 3087, 3089], "bonded_neighbours_Å": {"Si3": "Si17 2.34, Si15 2.35, Si14 2.35, Ga112 2.55", "Si110": "Si16 2.42, Si2 2.46, Si6 2.46, Si4 2.47", "Ga112": "C113 2.00, C117 2.00, C121 2.00, Si3 2.55", "C113": "H116 1.09, H115 1.09, H114 1.10, Ga112 2.00"}, "hirshfeld_charges_e": {"Si3": -0.04, "Si110": 0.11, "Ga112": 0.28, "C113": -0.25}, "gap_eV": {"r²SCAN+rVV10": 0.82, "HSE06-D3(BJ)": 1.15}, "dipole_e_Å": -0.47}, {"state": "the saddle", "is": "a saddle", "energy_eV": -0.89, "lengths_Å": {"Ga112–Si3": 2.53, "C113–Si110": 2.53, "Ga112–C113": 2.17}, "angles_deg": {"C113–Ga112–Si3": 100, "Ga112–C113–Si110": 132}, "imaginary_wavenumber_per_cm": 306, "stiff_vibrations_per_cm": [1347, 1404, 3062, 3207, 3237], "bonded_neighbours_Å": {"Si3": "Si17 2.35, Si14 2.35, Si15 2.35, Ga112 2.53", "Si110": "Si6 2.44, Si2 2.44, Si16 2.54, Si4 2.59", "Ga112": "C121 1.98, C117 1.98, C113 2.17, Si3 2.53", "C113": "H116 1.08, H115 1.08, H114 1.09, Ga112 2.17"}, "hirshfeld_charges_e": {"Si3": -0.05, "Si110": 0.13, "Ga112": 0.29, "C113": -0.2}, "gap_eV": {"r²SCAN+rVV10": 0.77, "HSE06-D3(BJ)": 1.09}, "dipole_e_Å": -0.17}, {"state": "the path's end", "is": "a minimum", "energy_eV": -2.57, "lengths_Å": {"Ga112–Si3": 2.41, "C113–Si110": 1.88, "Ga112–C113": 3.99}, "stiff_vibrations_per_cm": [1426, 1428, 3015, 3102, 3105], "bonded_neighbours_Å": {"Si3": "Si17 2.33, Si14 2.33, Si15 2.34, Ga112 2.41", "Si110": "C113 1.88, Si2 2.46, Si4 2.46, Si6 2.46, Si16 2.67", "Ga112": "C117 1.96, C121 1.96, Si3 2.41", "C113": "H116 1.09, H114 1.09, H115 1.09, Si110 1.88"}, "hirshfeld_charges_e": {"Si3": -0.06, "Si110": 0.15, "Ga112": 0.36, "C113": -0.2}, "gap_eV": {"r²SCAN+rVV10": 0.7, "HSE06-D3(BJ)": 1.01}, "dipole_e_Å": 0.18}]}, "structures": {"about": "Positions in Å of the reacting groups and the atoms that hold them, with the vacuum along +z. The slab is periodic in its plane, so two bonded atoms may be printed a cell apart. The minima and saddles are r²SCAN+rVV10's.", "the path's start": "Si2 8.95 0.10 17.58; Si3 5.54 1.93 18.04; Si4 12.10 1.93 17.57; Si6 8.94 3.75 17.57; Si14 6.61 0.09 17.05; Si15 3.42 1.93 17.04; Si16 9.98 1.93 16.44; Si17 6.61 3.77 17.04; Si110 9.98 1.93 18.86; Ga112 5.54 1.95 20.59; C113 7.47 1.97 21.11; H114 7.54 1.97 22.21; H115 7.99 1.08 20.74; H116 7.97 2.87 20.74; C117 4.59 0.27 21.11; H118 4.56 0.20 22.21; H119 3.56 0.26 20.75; H120 5.11 -0.62 20.74; C121 4.55 3.61 21.12; H122 3.52 3.60 20.75; H123 4.52 3.67 22.21; H124 5.07 4.51 20.75", "the saddle": "Si2 8.95 0.12 17.54; Si3 5.57 1.92 17.99; Si4 12.03 1.92 17.62; Si6 8.95 3.72 17.54; Si14 6.62 0.07 17.02; Si15 3.41 1.93 17.06; Si16 9.99 1.92 16.41; Si17 6.62 3.78 17.01; Si110 9.81 1.92 18.95; Ga112 5.80 1.92 20.51; C113 7.96 1.94 20.68; H114 8.31 1.87 21.71; H115 8.04 1.03 20.10; H116 8.07 2.91 20.21; C117 5.16 0.20 21.25; H118 5.38 0.15 22.33; H119 4.08 0.10 21.12; H120 5.65 -0.66 20.77; C121 5.13 3.64 21.25; H122 4.05 3.72 21.11; H123 5.33 3.68 22.33; H124 5.61 4.50 20.78", "the path's end": "Si2 9.00 0.17 17.64; Si3 5.57 1.93 17.80; Si4 11.99 1.92 17.64; Si6 9.00 3.67 17.64; Si14 6.68 0.03 17.00; Si15 3.36 1.93 17.03; Si16 9.99 1.92 16.39; Si17 6.68 3.81 16.99; Si110 9.98 1.92 19.07; Ga112 6.08 1.95 20.16; C113 9.99 1.92 20.95; H114 10.54 1.05 21.32; H115 8.97 1.88 21.35; H116 10.47 2.83 21.32; C117 6.29 0.24 21.10; H118 6.80 0.36 22.06; H119 5.30 -0.19 21.28; H120 6.85 -0.48 20.49; C121 6.31 3.67 21.07; H122 5.32 4.08 21.31; H123 6.88 3.57 21.99; H124 6.81 4.40 20.42"}, "run_times": ["relaxations with the learned potential PET-MAD and D3(BJ) (111 atoms): 51 s on 8 vCPUs (AMD EPYC).", "search for the step's paths with the learned potential PET-MAD and D3(BJ) (124 atoms): 1,006 s on 16 vCPUs (Intel Xeon).", "r²SCAN+rVV10 relaxation in VASP, with the learned potential PET-MAD choosing the steps, 3 runs (111 to 124 atoms): 968 to 6,685 s each on 32 vCPUs (AMD EPYC, Intel Xeon).", "r²SCAN+rVV10 single point in VASP, after a rough start in RPBE, 6 runs (111 to 124 atoms): 857 to 1,389 s each on 32 vCPUs (AMD EPYC, Intel Xeon).", "r²SCAN+rVV10 relaxation of a molecule in VASP, with the learned potential PET-MAD choosing the steps (13 atoms): 2,818 s on 8 vCPUs (AMD EPYC).", "r²SCAN+rVV10 single point of a molecule in VASP, after a rough start in RPBE (13 atoms): 246 s on 8 vCPUs (AMD EPYC).", "r²SCAN+rVV10 search for saddles and their ends in VASP, with the learned potential PET-MAD choosing the steps (124 atoms): 13,675 s on 32 vCPUs (AMD EPYC).", "rev-vdW-DF2 single point of a molecule in VASP, after a rough start in RPBE (13 atoms): 126 s on 8 vCPUs (AMD EPYC).", "RPBE single point of a molecule in VASP, after a rough start in RPBE (13 atoms): 67 s on 8 vCPUs (AMD EPYC).", "HSE06-D3(BJ) single point of a molecule in VASP, after a rough start in RPBE (13 atoms): 92 s on 8 vCPUs (AMD EPYC).", "rev-vdW-DF2 single point in VASP, after a rough start in RPBE, 4 runs (111 to 124 atoms): 552 to 1,025 s each on 32 vCPUs (AMD EPYC, Intel Xeon).", "RPBE single point in VASP, after a rough start in RPBE, 4 runs (111 to 124 atoms): 252 to 503 s each on 32 vCPUs (AMD EPYC, Intel Xeon).", "HSE06-D3(BJ) single point in VASP, after a rough start in RPBE, 4 runs (111 to 124 atoms): 2,523 to 4,317 s each on 32 vCPUs (AMD EPYC, Intel Xeon).", "r²SCAN+rVV10 force constants by finite differences in VASP, 4 runs (111 to 124 atoms): 12,915 to 23,789 s each on 32 vCPUs (AMD EPYC).", "r²SCAN+rVV10 force constants by finite differences in VASP (13 atoms): 2,438 s on 8 vCPUs (Intel Xeon)."]}